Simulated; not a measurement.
{"formula": "Ba2CaWO6", "space_group": "C2/m", "property": "orbital make-up of the electronic states", "method": {"name": "r²SCAN, with Löwdin's projections of the states", "program": "our DFT code", "known_error": "In our tests on 61 crystals, our DFT code and VASP agreed within 0.05 eV on a centre and 1 point on a share nine times in ten, but another choice of orbitals often changes a share by 10 to 60% of itself, and typically moves a centre by 0.1 eV, or by 0.3 for an early metal's d and 0.7 for a metal's p."}, "notes": ["Our DFT code projects the states on free atoms' orbitals, made orthogonal by Löwdin's method, and our own script averages over energy, so counts and shares are approximate.", "A shell's centre is the mean energy of the middle 80% of its filled states, over all its element's atoms, and its marks are the means around their 10% and 90% points. Its count includes its share of the bonds, so a formally empty shell has one too.", "What a shell has below the lowest energy that is counted, as in the 2s bands of N, O and F, is left out, so its count can be short.", "Energies are from the valence-band top, and states are counted down to −12 eV, or −17 for Ba 5p. A shell may have gaps between its marks, so its centre is a mean and needn't be a level. Weight in a distant band can pull a mark far out, and the centre too.", "The shares of the highest filled and the lowest empty state are means over any states that are degenerate with them. Those within 0.3 eV can differ, since a flatter band nearby can outweigh that state.", "The rest of the states lies in shells that aren't named, such as most elements' outer s, or in no orbital, as between the atoms. Most metals' empty p shells aren't projected on, so their neighbours' counts and shares take in part of that weight.", "The empty d shells of Ba and Ca are projected on for the shares, and not for the counts.", "The d shells of Ba and Ca are wide enough to take in part of the neighbours' states, so their weight in the filled states can be too high.", "These states are calculated without spin–orbit coupling, which would split Ba 5p and W 5d.", "The remaining notes are on the crystal's structure and ground state.", "In a wide-gap oxide of Ti, V, Nb, Ta, Mo or W, the gap in r²SCAN is typically 0 to 15% below the measured edge of absorption, by our tests."], "values": {"filled_shells": {"Ba 5p": {"electrons_per_atom": 5.9, "centre_eV": -10.63, "lower_mark_eV": -10.9, "upper_mark_eV": -10.0}, "W 5d": {"electrons_per_atom": 3.1, "centre_eV": -3.77, "lower_mark_eV": -4.2, "upper_mark_eV": -3.4}, "O 2p": {"electrons_per_atom": 5.1, "centre_eV": -1.75, "lower_mark_eV": -3.9, "upper_mark_eV": -0.3}}, "shares_within_0.3_eV_of_the_valence_band_top_percent": {"O 2p": 96, "Ba 5d": 2, "the rest": 2}, "shares_within_0.3_eV_of_the_conduction_band_bottom_percent": {"W 5d": 61, "O 2p": 15, "Ba 5d": 11, "Ca 3d": 10, "the rest": 3}, "shares_of_the_highest_filled_state_percent": {"O 2p": 96, "Ba 5d": 3, "the rest": 1}, "shares_of_the_lowest_empty_state_percent": {"W 5d": 63, "Ba 5d": 13, "Ca 3d": 11, "O 2p": 10, "the rest": 3}}, "structure": {"cell": {"a": 10.282, "b": 5.933, "c": 5.962, "beta": 125.35}, "sites": [["Ba", "4i", 0.2498, 0, 0.7487], ["Ca", "2a", 0, 0, 0], ["W", "2d", 0, 0.5, 0.5], ["O", "4i", 0.272, 0, 0.2342], ["O", "8j", 0.0195, 0.2708, 0.2922]], "relaxed_in": "r²SCAN", "starting_structure": "a calculated one from the Materials Project"}, "ground_state": {"method": "r²SCAN", "program": "our DFT code", "energy_above_hull_meV_per_atom": 0, "magnetic_order": "none"}, "notes_on_the_results": {"notes": ["The highest energy at which Ba 5p holds most of the states is −10.40 eV, and the next band begins 5.90 eV above that."]}, "run_times": {"this_property": ["Our DFT code, r²SCAN single point with density of states, 2 runs (10 atoms, 5×5×5 k-mesh, 12×12×12 k-mesh for the density of states): 17 to 18 s each on 16 vCPUs (AMD EPYC).", "Of these, the runs added for the analysis of the shells (methods run: r²SCAN) used 4.5 vCPU-minutes.", "Of these, the runs added for the analysis of the band edges (methods run: r²SCAN) used 4.8 vCPU-minutes.", "A calculation may also rest on runs that weren't added for it."]}}